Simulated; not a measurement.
{"formula": "Ba4HgIn", "space_group": "P4/mmm", "property": "optical response and colour of a metal", "method": {"name": "r²SCAN", "program": "dft", "known_error": "In our tests on 21 metals, its reflectance near 633 nm missed the measured one by 4 percentage points in the median, but by 19 to 28 in copper, TiN and AuAl₂, and in an earlier test by 38 in VN."}, "notes": ["The spectrum is that of independent particles, without local fields or spin–orbit coupling. The free electrons' damping isn't calculated, but taken as 0.1 eV. The transitions between bands are smeared by 0.1 eV, and their lifetimes, which would smooth peaks and dips, are left out.", "A reflectance is a flat surface's at normal incidence, and the colour is that of its mirror reflection in daylight. They and ε are means over polarisations. The film is free-standing and has that mean ε, and the sunlight is AM1.5G. The sphere is far smaller than the wavelength, and a value for a range is a mean over photon energy.", "These are the figures of the magnetic order that is given, and can change much with that order. The plasma energy and colour can be far off if the moments are false. Local fields would change ε most for light polarised perpendicular to its layers.", "The lowest plasmon is taken as the first energy at which ε₁ rises through zero with an ε₂ under 2, or under 5 if that zero is sharp. The strongest peak of energy loss can lie far higher."], "caution": "The crystal's structure or ground state is in some doubt; see the notes after the results.", "values": {"unscreened_plasma_energy_of_free_electrons_eV": 2.71, "least_unscreened_plasma_energy_over_polarisations_eV": 1.34, "polarisation_of_plasmon_and_onset": "across c", "lowest_plasmon_eV": 6.32, "interband_onset_eV": null, "reflectance_percent": {"450 nm": 43, "550 nm": 53, "633 nm": 58, "650 nm": 58}, "permittivity_at_633_nm": {"ε1": -5.8, "ε2": 9.9}, "interband_ε2": {"0.5 eV": 51, "0.75 eV": 32, "1 eV": 24, "1.25 eV": 19, "1.5 eV": 15, "2 eV": 9.3, "3 eV": 4.9, "5 eV": 2.8}, "plasmonic_quality_−ε1/ε2_at_633_nm": 0.58, "colour_CIELAB": {"L*": 78, "a*": 2, "b*": 11, "C*": 11}, "sunlight_absorbed_by_an_opaque_piece_percent": 44, "daylight_through_a_10_nm_film_percent": 48, "width_of_hyperbolic_range_eV": 0.0, "absorption_of_a_small_sphere_in_water_um2_per_um3": {"400 to 700 nm": 39, "700 to 1350 nm": 8.4}, "mean_interband_ε2_from_800_to_2500_nm": 26}, "structure": {"cell": {"a": 4.252, "c": 15.653}, "sites": [["Ba", "2g", 0, 0, 0.3705], ["Ba", "2h", 0.5, 0.5, 0.1242], ["Hg", "1a", 0, 0, 0], ["In", "1d", 0.5, 0.5, 0.5]], "relaxed_in": "r²SCAN", "starting_structure": "a calculated one from the Open Quantum Materials Database"}, "ground_state": {"method": "r²SCAN", "program": "dft", "energy_above_hull_meV_per_atom": 13, "magnetic_order": "ferromagnetic", "kind_of_order_is_decided_in_this_method": false}, "notes_on_the_results": {"notes": ["The free electrons' plasma energy is 2.71 eV (3.2 across c and 1.3 along c). The plasmon is given for light polarised across c, where the crystal conducts best. With the transitions between bands, the lowest plasmon lies at 6.32 eV, where that polarisation's ε₁ rises through zero and ε₂, with the free electrons' part, is 1.3. By axis, the lowest plasmons are: 6.32 eV across c and 7.34 eV (a zero at 4.41 eV is too damped) along c.", "For light polarised across c, the ε₂ of the transitions between bands is already over 1 at 0.3 eV, the lowest energy that is looked at, so no onset is given. A clear window, in which it stays under 1 just above the plasmon, is looked for only where the plasmon lies under 5 eV.", "At 633 nm, depending on the polarisation, it reflects 61% across c and 51% along c, a contrast of 10 points.", "The absorption of a small sphere of it in water has no strong, clear peak between 0.5 and 5 eV, but rises to 100 μm² per μm³ by 5 eV. The sphere's plasmon needs ε₁ near −3.5 and a small ε₂.", "From 7.34 eV to 7.88 eV, ε₁ is negative for one polarisation and positive for another, and that is the widest of several such stretches. But to count as hyperbolic it has to be larger in size than ε₂ in both, and no such range is 0.05 eV wide. Within that stretch it comes nearest at 7.69 eV, where ε is −0.18 + 0.92i across c and 0.19 + 0.96i along c.", "The remaining notes are on the crystal's structure and ground state.", "The magnetic order is undecided, since the lowest states are too close to rank with confidence. DFT often gives a metal weak moments that the real one lacks, so this one's may not be real."]}, "run_times": {"this_property": ["r²SCAN single point with independent-particle optics (6 atoms, 400 k-points, 131 bands, k·p interpolation between the k-points, spin-polarised): 5.9 min on 4 vCPUs (Intel Xeon)."]}}